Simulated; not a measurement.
{"formula": "BaVO2(PO4)", "space_group": "P2_1/c", "property": "electronic permittivity and Born charges", "method": {"name": "HSE06 perturbation theory, with the ions held, on the structure from r²SCAN", "program": "dft", "known_error": "In our tests of HSE06 on 19 crystals without moments, the electronic permittivity was typically 2% from the measured one, and at worst 35% too low."}, "notes": ["The indices and the reflectance, at normal incidence, hold well below the gap and above the vibrations, and the polarisability is by Clausius and Mossotti's relation. A single permittivity is a mean over directions, and the single index and the reflectance follow from the mean electronic permittivity. The principal indices are listed lowest first, and the birefringence is their spread.", "Tensors have x along a and y in the plane of a and b, and a Born tensor is that of the atom at its site's listed position, with a row for each direction of the field. An element's sites are numbered in the structure's order.", "The structure's stability wasn't tested in HSE06.", "The remaining notes are on the crystal's structure and ground state.", "In our tests on thirteen oxides of pentavalent V, the gap in r²SCAN was from 13% narrower than the measured one to 30% wider, and more often wider."], "values": {"electronic_permittivity": 3.26, "refractive_index": 1.81, "principal_refractive_indices": [1.758, 1.811, 1.848], "birefringence": 0.09, "reflectance_below_the_gap": 0.082, "electronic_polarisability_Å3_per_formula_unit": 12.7, "electronic_permittivity_tensor": [[3.09, 0, -0.01], [0, 3.41, 0], [-0.01, 0, 3.28]], "born_charges_e": [{"site": "Ba", "mean": 2.95, "tensor": [[3.02, -0.01, 0.02], [0.14, 3.08, -0.57], [0.09, -0.24, 2.76]]}, {"site": "V", "mean": 4.35, "tensor": [[3.48, -1.0, -0.05], [-1.46, 4.9, 0.39], [-0.16, 0.57, 4.68]]}, {"site": "P", "mean": 3.77, "tensor": [[3.18, 0.18, 0.16], [0.5, 3.97, -1.0], [0.06, -0.86, 4.18]]}, {"site": "O1", "mean": -1.66, "tensor": [[-2.33, 0.7, 0.89], [1.07, -1.16, -0.57], [0.99, -0.45, -1.49]]}, {"site": "O2", "mean": -1.84, "tensor": [[-1.92, -0.28, -0.72], [-0.06, -1.7, 0.06], [-0.89, 0.15, -1.9]]}, {"site": "O3", "mean": -1.91, "tensor": [[-1.14, 0.16, 0.04], [0.23, -1.32, 0.74], [0.12, 0.23, -3.28]]}, {"site": "O4", "mean": -1.73, "tensor": [[-1.19, -0.03, 0.21], [-0.17, -2.8, 0.56], [0.3, 0.63, -1.21]]}, {"site": "O5", "mean": -1.9, "tensor": [[-1.57, -0.57, -0.73], [-0.66, -2.19, -0.55], [-0.84, -0.73, -1.94]]}, {"site": "O6", "mean": -2.03, "tensor": [[-1.54, 0.26, 0.17], [0.38, -2.77, -0.83], [0.32, -1.04, -1.79]]}]}, "structure": {"cell": {"a": 5.704, "b": 10.027, "c": 8.69, "beta": 91.11}, "sites": [["Ba", "4e", 0.1497, 0.1903, 0.0865], ["V", "4e", 0.3442, 0.5875, 0.0849], ["P", "4e", 0.3474, 0.6163, 0.7201], ["O", "4e", 0.0975, 0.6296, 0.1601], ["O", "4e", 0.1289, 0.5859, 0.6255], ["O", "4e", 0.2845, 0.6689, 0.884], ["O", "4e", 0.311, 0.0675, 0.516], ["O", "4e", 0.4862, 0.0181, 0.2339], ["O", "4e", 0.4936, 0.2238, 0.8515]], "relaxed_in": "r²SCAN", "starting_structure": "a measured one from the Crystallography Open Database"}, "ground_state": {"method": "r²SCAN", "program": "dft", "energy_above_hull_meV_per_atom": 0, "magnetic_order": "none"}, "run_times": {"this_property": ["HSE06 single point (36 atoms, 12 k-points): 24 s on 16 vCPUs (AMD EPYC).", "HSE06 DFPT permittivity and Born charges with their ground state (36 atoms, 12 k-points, further k-points of its own for the field's response): 1.7 min on 32 vCPUs (AMD EPYC).", "Together these used 61 vCPU-minutes."]}}